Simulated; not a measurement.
{"material": "amorphous SiO₂/largely crystalline HfO₂ with an oxide layer of 75% Sc and 25% V", "family": "dipole layers between amorphous silica and largely crystalline hafnia", "design": {"dopant": "V", "codopant": "Sc", "share": 75}, "added_cations_1e14_per_cm2": {"Sc": 5.44, "V": 1.81}, "method": "Learned potentials made this structure. NEP89 quenched the two films, and PET-MAD relaxed them, and then, with every mass set to 25 u, melted the middle of the stack at 5000 K, held it at 3200 K for 4.5 ps, cooled it to 1400 K in 9 ps and then to 100 K, and relaxed it. r²SCAN at 500 eV (PAW, Γ point, dipole correction) then relaxed it for up to 12 steps, towards 0.12 eV/Å. Atoms tagged 0 stayed where the potentials put them, and those tagged 2 moved as one body. The undoped stacks' and crystalline oxides' values were calculated beforehand in the DFT code, with the same PAW files. A threshold shift is the vacuum step of a blank, which is the same stack with a layer of HfO₂, less this stack's.", "check_against_measurements": "This method missed its check: for six elements, differences between mean shifts were 0.32 V off, where 0.25 was allowed and predicting no change gives 0.44. That supports a large change's direction, and not its size. The other quantities are unchecked. Measured with Sc alone, in other stacks: −0.05 V for a whole film of its oxide, with fixed charge taken out (Adachi et al., ECS Transactions 11(4), 157, 2007). No measured shift was compared for V.", "limits": "There is no silicon channel, gate metal or fixed charge, and the layer was put at the interface by hand. The potentials have no explicit long-range electrostatics. PET-MAD's energies favour large dipoles more than r²SCAN's do, so it probably exaggerates differences between layers. The slab's free faces can set its gap. The melt's height is fixed by an assumed volume for each oxide, which the added thickness mostly repeats.", "note": "This is one small glass. Its step scatters from glass to glass by 0.6 to 1.2 V, depending on the layer, so only the mean of many is a prediction. A state's shares are as the DFT code divides it among the atoms, and another division would give other shares.", "zero_of_the_shifts": "The blank only adds HfO₂ to HfO₂, which should shift nothing, yet its vacuum step lies 0.26 ± 0.05 V from that of the stack with no layer, for an unknown cause. So the zero of these shifts is unsure by about that much, and those from the blank were mostly more negative than the measured ones. This layer's mean shift is negative from the blank and positive from the stack with no layer, so the calculation doesn't show which way it moves a threshold.", "threshold_shift_of_all_cells_V": {"mean": -0.195, "standard_error": 0.083, "cells": 126, "mean_from_the_stack_with_no_layer": 0.074}, "r2SCAN": {"vacuum_step_hafnia_less_silica_eV": -1.374, "slab_gap_eV": 2.339, "highest_filled_state_shares": {"O": 0.93, "Si": 0.0, "Hf": 0.05, "Sc": 0.0, "V": 0.01}, "lowest_empty_state_shares": {"O": 0.25, "Si": 0.0, "Hf": 0.04, "Sc": 0.01, "V": 0.69}, "threshold_shift_V": -0.008, "largest_force_left_eV_per_angstrom": 0.113, "dopants": {"Sc": {"effective_coordination_number": 4.71, "oxygen_bond_angstrom": 2.053, "share_of_its_oxygens_on_Si": 0.33, "share_of_its_oxygens_on_Hf": 0.67}, "V": {"effective_coordination_number": 3.58, "oxygen_bond_angstrom": 1.714, "share_of_its_oxygens_on_Si": 0.12, "share_of_its_oxygens_on_Hf": 0.62}}, "Si_O_Si_bridges": 44, "oxygens_on_one_Si": 8, "O_O_bonds": 0}, "structure_from_the_learned_potentials": {"cell_angstrom": [10.5, 10.5, 29.0], "elements": "O O O O O O O O Si O Si O O O Si O Si O O Si O Si O O Si Si Si O O O Si O O O Si O Si O O O Si O O O O O O O O Si Si Si Si O Si O O O O Si O O Si O Si O Si O O O Si Si Hf O O Hf Hf O O O O Hf O O O O O Hf O Hf O O O O Hf O O Hf O Hf O Hf O O O O O O Hf O O O O Hf Hf Hf O Hf O O Hf O O O Hf O Hf O O O Hf Hf O O Hf O Hf O O O Hf O Hf O O Sc Sc V O O O O Sc Sc V O O O O O O Sc O O Sc O", "tags": "0010101011011011001010000001111001010101011010001010001011110011101010112121222212122121111211212112121222112222121121221121221221221121111212111111111111111111111111", "positions_angstrom": [[5.346, 7.885, 5.558], [6.791, 5.822, 5.959], [6.835, 2.097, 9.994], [0.037, 2.566, 6.774], [6.827, 6.827, 14.338], [3.437, 4.273, 8.193], [9.176, 5.546, 12.943], [1.665, 0.792, 5.806], [3.837, 7.696, 11.55], [9.377, 3.025, 14.293], [1.586, 2.216, 6.568], [7.221, 4.691, 9.942], [0.325, 9.712, 11.026], [2.336, 8.826, 7.305], [7.81, 0.884, 9.562], [1.692, 3.523, 9.902], [7.77, 0.373, 6.407], [4.191, 5.452, 5.935], [5.406, 3.73, 11.54], [1.474, 7.513, 7.781], [2.351, 8.018, 17.726], [8.383, 5.905, 6.228], [7.542, 0.557, 8.003], [5.347, 9.317, 7.755], [9.937, 8.491, 6.018], [5.214, 8.133, 8.87], [2.143, 9.734, 5.944], [0.767, 4.449, 12.152], [5.241, 7.602, 12.322], [2.897, 8.893, 12.17], [10.165, 0.674, 11.3], [5.153, 6.782, 7.954], [8.458, 3.424, 8.094], [2.951, 3.223, 12.264], [2.932, 2.97, 9.008], [3.099, 6.301, 11.834], [5.375, 6.476, 6.357], [7.439, 10.128, 10.503], [8.534, 5.994, 7.854], [10.277, 9.141, 18.27], [9.028, 3.075, 6.596], [7.294, 1.782, 14.415], [9.678, 5.081, 10.117], [8.937, 9.77, 6.108], [0.269, 7.046, 11.6], [9.098, 7.178, 5.482], [3.725, 9.862, 5.503], [1.899, 6.135, 7.002], [9.383, 1.179, 9.945], [8.52, 4.809, 8.964], [6.565, 7.948, 13.209], [2.922, 4.879, 6.762], [5.168, 9.394, 6.126], [10.449, 7.977, 7.473], [7.747, 8.537, 10.553], [0.84, 8.941, 5.24], [6.608, 7.896, 9.636], [0.863, 1.729, 11.631], [9.14, 0.868, 12.567], [1.49, 3.183, 11.451], [6.382, 10.398, 5.693], [2.355, 1.893, 7.955], [0.196, 8.179, 10.446], [3.915, 2.213, 10.044], [8.44, 2.155, 13.28], [8.192, 1.866, 5.899], [4.338, 2.502, 11.602], [2.261, 3.598, 5.971], [1.352, 7.625, 9.409], [8.988, 4.465, 5.744], [10.096, 5.57, 11.643], [6.867, 3.439, 10.9], [3.914, 2.385, 23.335], [9.213, 7.658, 20.202], [2.625, 4.138, 23.705], [5.813, 0.591, 18.218], [1.248, 4.137, 22.236], [0.126, 9.387, 21.939], [7.906, 5.88, 21.745], [7.9, 9.382, 21.744], [1.537, 5.338, 14.773], [3.91, 9.385, 23.336], [6.338, 9.405, 13.85], [5.379, 5.886, 21.938], [5.065, 7.635, 23.756], [6.415, 4.094, 16.384], [2.652, 9.385, 21.753], [5.552, 4.078, 18.375], [1.474, 7.557, 20.087], [8.148, 2.867, 16.126], [0.247, 7.418, 16.185], [7.87, 7.634, 23.697], [4.364, 9.676, 18.556], [6.721, 4.072, 20.036], [1.248, 7.638, 22.237], [6.77, 0.702, 20.109], [2.62, 0.635, 23.707], [2.604, 9.14, 19.536], [9.449, 1.595, 16.993], [3.916, 5.885, 23.333], [7.084, 2.285, 17.985], [6.499, 4.137, 22.23], [4.918, 7.872, 16.54], [10.311, 7.638, 23.76], [5.066, 4.136, 23.758], [2.622, 7.638, 23.709], [1.668, 5.653, 17.821], [3.98, 4.217, 19.795], [9.159, 9.385, 23.328], [2.656, 5.889, 21.752], [0.128, 2.388, 21.939], [5.375, 9.388, 21.94], [9.422, 4.376, 16.439], [9.161, 2.386, 23.329], [2.836, 5.886, 19.543], [0.373, 0.725, 18.061], [5.062, 0.637, 23.76], [2.713, 2.573, 19.623], [7.869, 0.638, 23.693], [10.309, 0.636, 23.757], [8.235, 6.015, 19.655], [9.411, 0.72, 19.631], [7.872, 4.139, 23.706], [6.757, 7.629, 20.16], [6.492, 0.637, 22.228], [7.903, 2.394, 21.745], [8.396, 9.325, 19.708], [0.131, 5.888, 21.944], [10.313, 4.135, 23.759], [1.77, 0.582, 19.973], [1.246, 0.637, 22.235], [9.16, 5.884, 23.331], [9.198, 4.04, 19.474], [1.479, 4.224, 20.096], [6.495, 7.637, 22.227], [7.002, 9.315, 18.22], [5.536, 7.682, 18.51], [2.088, 10.481, 17.354], [2.651, 8.163, 15.054], [2.654, 2.383, 21.753], [3.604, 9.519, 16.438], [5.376, 2.388, 21.94], [8.175, 2.337, 19.722], [4.464, 2.157, 18.548], [4.053, 8.146, 9.98], [2.936, 5.144, 13.359], [5.853, 6.025, 15.786], [2.374, 9.362, 13.787], [4.849, 1.324, 12.499], [5.262, 0.348, 16.314], [9.808, 6.275, 18.305], [3.452, 0.014, 14.585], [0.178, 4.327, 18.146], [5.541, 0.56, 14.216], [0.44, 7.525, 17.768], [7.909, 3.141, 12.103], [0.89, 9.91, 13.835], [7.751, 8.021, 12.076], [4.136, 5.557, 14.892], [1.3, 2.561, 18.17], [9.172, 8.166, 9.872], [2.783, 6.38, 16.196], [4.026, 7.549, 19.849], [6.821, 6.066, 18.138], [10.097, 4.95, 14.577], [4.325, 5.724, 17.826]]}, "structure_after_r2SCAN": {"cell_angstrom": [10.5, 10.5, 29.0], "elements": "O O O O O O O O Si O Si O O O Si O Si O O Si O Si O O Si Si Si O O O Si O O O Si O Si O O O Si O O O O O O O O Si Si Si Si O Si O O O O Si O O Si O Si O Si O O O Si Si Hf O O Hf Hf O O O O Hf O O O O O Hf O Hf O O O O Hf O O Hf O Hf O Hf O O O O O O Hf O O O O Hf Hf Hf O Hf O O Hf O O O Hf O Hf O O O Hf Hf O O Hf O Hf O O O Hf O Hf O O Sc Sc V O O O O Sc Sc V O O O O O O Sc O O Sc O", "tags": "0010101011011011001010000001111001010101011010001010001011110011101010112121222212122121111211212112121222112222121121221121221221221121111212111111111111111111111111", "positions_angstrom": [[5.346, 7.885, 5.558], [6.791, 5.822, 5.959], [6.82, 2.086, 9.976], [0.037, 2.566, 6.774], [6.812, 6.769, 14.245], [3.437, 4.273, 8.193], [9.161, 5.518, 12.898], [1.665, 0.792, 5.806], [3.807, 7.658, 11.489], [9.37, 2.977, 14.222], [1.586, 2.216, 6.568], [7.211, 4.696, 9.93], [0.308, 9.696, 10.959], [2.336, 8.826, 7.305], [7.81, 0.881, 9.554], [1.69, 3.512, 9.896], [7.77, 0.373, 6.407], [4.191, 5.452, 5.935], [5.413, 3.7, 11.552], [1.474, 7.513, 7.781], [2.23, 7.951, 17.508], [8.383, 5.905, 6.228], [7.542, 0.557, 8.003], [5.347, 9.317, 7.755], [9.937, 8.491, 6.018], [5.214, 8.133, 8.87], [2.143, 9.734, 5.944], [0.764, 4.415, 12.131], [5.191, 7.676, 12.299], [2.763, 8.799, 12.05], [10.157, 0.651, 11.253], [5.153, 6.782, 7.954], [8.458, 3.424, 8.094], [2.95, 3.158, 12.231], [2.932, 2.97, 9.008], [3.147, 6.22, 11.722], [5.375, 6.476, 6.357], [7.466, 10.114, 10.49], [8.534, 5.994, 7.854], [10.184, 9.045, 18.061], [9.028, 3.075, 6.596], [7.253, 1.752, 14.298], [9.688, 5.061, 10.1], [8.937, 9.77, 6.108], [0.278, 7.022, 11.59], [9.098, 7.178, 5.482], [3.725, 9.862, 5.503], [1.899, 6.135, 7.002], [9.384, 1.187, 9.908], [8.52, 4.809, 8.964], [6.553, 7.929, 13.162], [2.922, 4.879, 6.762], [5.168, 9.394, 6.126], [10.449, 7.977, 7.473], [7.754, 8.52, 10.531], [0.84, 8.941, 5.24], [6.604, 7.889, 9.629], [0.86, 1.695, 11.602], [9.126, 0.828, 12.511], [1.482, 3.147, 11.434], [6.382, 10.398, 5.693], [2.355, 1.893, 7.955], [0.193, 8.148, 10.428], [3.939, 2.212, 10.004], [8.436, 2.122, 13.204], [8.192, 1.866, 5.899], [4.346, 2.472, 11.561], [2.261, 3.598, 5.971], [1.353, 7.597, 9.403], [8.988, 4.465, 5.744], [10.104, 5.548, 11.62], [6.865, 3.433, 10.875], [3.788, 2.302, 23.128], [9.09, 7.573, 20.022], [2.499, 4.055, 23.498], [5.707, 0.51, 18.045], [1.122, 4.053, 22.028], [0.0, 9.304, 21.731], [7.78, 5.797, 21.537], [7.774, 9.298, 21.536], [1.538, 5.27, 14.688], [3.784, 9.302, 23.128], [6.388, 9.371, 13.847], [5.253, 5.802, 21.73], [4.938, 7.552, 23.549], [6.314, 4.012, 16.23], [2.526, 9.302, 21.545], [5.414, 3.956, 18.201], [1.359, 7.47, 19.878], [8.053, 2.836, 15.992], [0.092, 7.259, 15.977], [7.744, 7.55, 23.489], [4.25, 9.606, 18.386], [6.601, 4.011, 19.824], [1.121, 7.554, 22.03], [6.658, 0.628, 19.916], [2.493, 0.552, 23.499], [2.473, 9.056, 19.328], [9.317, 1.575, 16.928], [3.79, 5.802, 23.126], [6.948, 2.21, 17.812], [6.373, 4.053, 22.023], [4.779, 7.791, 16.372], [10.185, 7.554, 23.553], [4.94, 4.052, 23.55], [2.496, 7.555, 23.501], [1.559, 5.607, 17.648], [3.86, 4.12, 19.625], [9.033, 9.302, 23.12], [2.53, 5.806, 21.544], [0.002, 2.304, 21.732], [5.249, 9.304, 21.733], [9.326, 4.338, 16.327], [9.035, 2.303, 23.121], [2.734, 5.803, 19.369], [0.27, 0.64, 17.907], [4.936, 0.553, 23.552], [2.598, 2.486, 19.433], [7.743, 0.554, 23.485], [10.183, 0.553, 23.549], [8.113, 5.934, 19.446], [9.313, 0.622, 19.481], [7.746, 4.055, 23.498], [6.645, 7.548, 19.961], [6.366, 0.554, 22.02], [7.777, 2.311, 21.537], [8.293, 9.232, 19.518], [0.005, 5.805, 21.736], [10.187, 4.051, 23.551], [1.634, 0.503, 19.776], [1.12, 0.553, 22.028], [9.034, 5.801, 23.123], [9.079, 3.957, 19.301], [1.357, 4.143, 19.89], [6.369, 7.554, 22.019], [6.887, 9.246, 18.032], [5.43, 7.638, 18.337], [1.987, 10.401, 17.194], [2.522, 8.104, 14.894], [2.528, 2.3, 21.546], [3.499, 9.454, 16.26], [5.25, 2.304, 21.732], [8.08, 2.24, 19.519], [4.338, 2.068, 18.371], [4.035, 8.158, 9.944], [2.936, 5.086, 13.272], [5.839, 5.968, 15.688], [2.264, 9.314, 13.649], [4.845, 1.254, 12.4], [5.152, 0.286, 16.157], [9.712, 6.201, 18.151], [3.383, -0.054, 14.411], [0.089, 4.247, 18.003], [5.511, 0.501, 14.123], [0.34, 7.417, 17.554], [7.94, 3.132, 12.04], [0.788, 9.894, 13.709], [7.749, 7.99, 12.044], [4.127, 5.513, 14.767], [1.198, 2.477, 17.978], [9.171, 8.115, 9.857], [2.76, 6.318, 16.067], [3.903, 7.476, 19.653], [6.726, 6.046, 17.896], [10.087, 4.938, 14.526], [4.211, 5.624, 17.667]]}, "run_times": ["melt and quench of 2 cells with the learned potential PET-MAD, 64 runs (166 atoms): 2,687 to 6,491 s each on 4 vCPUs (AMD EPYC, Intel Xeon).", "r²SCAN relaxation, 128 runs (166 atoms): 112 to 1,077 s each on 16 vCPUs (AMD EPYC, Intel Xeon).", "HSE06 single point, 4 runs (166 atoms): 555 to 1,062 s each on 16 vCPUs (AMD EPYC, Intel Xeon)."]}